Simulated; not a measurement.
{"formula": "Ir4PtAl5", "space_group": "P4/mmm", "property": "Bader charges", "method": {"name": "r²SCAN, with Bader's analysis of the density", "program": "our DFT code", "known_error": "In our tests on over 100 crystals, our DFT code's and VASP's mean charges of an element differed by 0.01 e in the median, and by about 0.3 e at most, in perchlorates, where our DFT code's match a calculation with all the electrons."}, "notes": ["Sites are numbered by element in the order of the structure's list, and are given only where an element's atoms differ by 0.05 e or more.", "A Bader charge is not an oxidation state: in a salt it's usually smaller, and in an alloy it also counts how the atoms share the space.", "Our own script averages the atoms' charges, and gives any maximum of the density on a bond between two like atoms of a non-metal or metalloid to those atoms.", "Electrons between the atoms, as in an electride, count as an atom's unless the density has a maximum there.", "The values leave out spin–orbit coupling."], "structure": {"cell": {"a": 2.937, "c": 15.818}, "sites": [["Ir", "2g", 0, 0, 0.2076], ["Ir", "2g", 0, 0, 0.4034], ["Pt", "1a", 0, 0, 0], ["Al", "1d", 0.5, 0.5, 0.5], ["Al", "2h", 0.5, 0.5, 0.1077], ["Al", "2h", 0.5, 0.5, 0.305]], "relaxed_in": "r²SCAN", "starting_structure": "a calculated one from the Alexandria database"}, "values": {"mean_charges_e": {"Ir": -2.34, "Pt": -1.92, "Al": 2.26}, "charges_of_unlike_sites_e": {"Ir1": -2.4, "Ir2": -2.29, "Al1": 2.3, "Al2": 2.21, "Al3": 2.29}, "mean_basin_volumes_Å3": {"Ir": 22.9, "Pt": 23.1, "Al": 4.3}}, "ground_state": {"method": "r²SCAN", "program": "our DFT code", "energy_above_hull_meV_per_atom": 31, "magnetic_order": "none"}, "run_times": {"this_property": ["Our DFT code, r²SCAN single point with Bader charges (10 atoms, 676 k-points): 27 s on 4 vCPUs (AMD EPYC)."]}}